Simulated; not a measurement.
{"what": "The passage of one Pb atom through monolayer 1H-MoSe₂ with no defect.", "series": ["Metals through monolayer 1H-MoSe₂ with no defect (the metal changes)", "Pb through openings in monolayer 1H-MoSe₂ (the opening changes)", "Pb through sheets with no defect (the sheet changes)"], "method": "Plane-wave PAW DFT in our DFT code, with a smooth cutoff about 450 eV, Gaussian smearing of 0.01 eV, a dipole correction and a search for lower electronic states at each minimum and top. Structures, and every value that names no other method, are from r²SCAN+rVV10 on Γ alone, at its own lattice constant. The values of HSE06+rVV10, rev-vdW-DF2, RPBE are single points at those structures, and not their own minima or saddles. HSE06's rVV10 has our DFT code's own fitted damping. RPBE has no dispersion. VASP 6.6.1 repeated r²SCAN+rVV10's single points with its own PAW datasets, at 600 eV. Each value under energies includes the change that r²SCAN+rVV10 gave on a Γ-centred 3×3 k-mesh. The periodic cell is neutral, with one guest, and the sheet free-standing, with no substrate, metal film or field. Energies are static, with no zero-point or thermal terms, and with collinear spin and no spin–orbit coupling.", "search": "The learned potential PET-MAD-S 1.6 proposed the structures: it dropped the atom on up to ten spots of each face (or of one, where they're alike) and put it at 16 random places in the sheet, all within 2.5 Å of the cell's middle, and relaxed 9 ways through, of which 2 had their minima relaxed in DFT. The minima and tops given here were then relaxed in r²SCAN+rVV10, with every atom free and the cell fixed, the tops by a climbing elastic band. The atom was also dropped on any of the usual sites that those lacked in r²SCAN+rVV10 itself. The path is the lowest over all those hops, which may be joined through copies by symmetry. Hops that looked far lower than the highest weren't climbed. No path was tried on which the atom stays behind in place of one of the sheet's, so a lower route may exist.", "lab_check": "The barriers are unchecked, as we found no measured one for a metal's passage through a known opening. Against related measurements, mostly on supported sheets or bulk crystals, r²SCAN+rVV10 missed two of our marks. Taking a top under the free atom's energy plus 0.3 eV as passable, it gave 4 of 5 reported outcomes (3 of them inferred with DFT's help), but not the only one that was blocked, Au at bilayer silica. For K on graphene it gave a binding 46% (0.46 eV) stronger, and a height just over 7% lower, than those on graphite, against marks of 25% and 7%. It met our marks on 6 bond lengths in graphene's holes (1.2% off on average; 4 are EXAFS fits of N-doped carbon powders) and on adatoms' sites and magnetism (5 of 6 right, but not Co's site).", "known_errors": "The search can miss a lower path or minimum. A second one, with other random starts and twice the effort, moved 5 of 58 random cases' barriers by over 0.1 eV: one down by 0.4 eV (53%), and four up by 8 to 14%. Another learned potential led DFT to a barrier over 0.1 eV lower in 2 of 27 (by 4 to 5%), and to such a deeper minimum in 1 of 28 (by 7% of its binding). Cells about twice as large moved 10 barriers by 0.05 eV on average (1.5% of their mean, but 45% of the smallest), and their binding energies by up to 7%, though the cases that depend most on the k-mesh weren't among them. In 4 cases VASP, on the same structures, differed by up to 0.02 eV in the barrier (at most 8%) and up to 0.13 eV in the binding energy (29% of that one).", "definitions": "A minimum counts if the guest has pulled none of the sheet's atoms from its place, or else only where no other was found. A landing is the lowest such one that an atom dropped from that side relaxed into, which can lie within the sheet, or at which the proposed paths stopped at over 2.2 Å from the middle on that side, if the way from there has the same top. A barrier is the path's top over that landing, so it leaves out the energy to get away again afterwards. The binding energy is the free atom's and the empty sheet's, less that of the deepest minimum that counts, which needn't lie on the path. A height is over the sheet's middle plane, as that lies about the atom. The solid metal is fcc Pb.", "empty_sheet": {"cell": "Mo27Se54", "unstrained_lattice_constant_A": 3.304, "faces_are_alike": true, "widest_straight_channel_radius_to_the_nuclei_A": 1.91, "cell_moment_muB": {"r²SCAN+rVV10": 0.0, "HSE06+rVV10": 0.0, "rev-vdW-DF2": 0.0, "RPBE": 0.0, "r²SCAN+rVV10 in VASP": 0.0}, "highest_filled_and_lowest_empty_level_from_the_upper_vacuum_eV": {"r²SCAN+rVV10": [-5.58, -4.01], "HSE06+rVV10": [-5.81, -3.87]}}, "free_atom_moment_muB": {"r²SCAN+rVV10": 2.0, "HSE06+rVV10": 2.0, "rev-vdW-DF2": 2.0, "RPBE": 2.0, "r²SCAN+rVV10 in VASP": 2.0}, "outcome": "In r²SCAN+rVV10 the cell's moment is 2 μB at the upper landing and 0 at the top, so the barrier assumes that the spin changes freely on the way.", "energies": {"barrier_from_above_eV": {"r²SCAN+rVV10": 5.53, "HSE06+rVV10": 4.88, "rev-vdW-DF2": 5.38, "RPBE": 5.87}, "binding_energy_eV": {"r²SCAN+rVV10": 1.05, "HSE06+rVV10": 1.07, "rev-vdW-DF2": 1.08, "RPBE": 0.55}, "top_over_the_free_atom_eV": {"r²SCAN+rVV10": 4.47, "HSE06+rVV10": 3.8, "rev-vdW-DF2": 4.3, "RPBE": 5.32, "r²SCAN+rVV10 in VASP": 4.53}, "deepest_minimum_over_the_solid_metal_eV": {"r²SCAN+rVV10": 2.05}, "top_over_the_solid_metal_eV": {"r²SCAN+rVV10": 7.57}}, "agreement": {"barrier_from_above": "The 4 functionals span 0.99 eV (18% of r²SCAN+rVV10's value), and agree on the sign.", "binding_energy": "The 4 functionals span 0.53 eV (50% of r²SCAN+rVV10's value), and agree on the sign.", "top_over_the_free_atom": "The 4 functionals span 1.52 eV (34% of r²SCAN+rVV10's value), and agree on the sign."}, "rates": {"about": "log₁₀ of the passages a second of an atom at the upper landing, by Arrhenius's law with an assumed, and not calculated, attempt frequency of 10¹³ per second. It leaves out getting away on the far side, and the atom's leaving by easier ways.", "at_100_C": {"r²SCAN+rVV10": -61.7, "HSE06+rVV10": -52.9, "rev-vdW-DF2": -59.7, "RPBE": -66.3, "spread_in_decades": 13.4}, "at_400_C": {"r²SCAN+rVV10": -28.4, "HSE06+rVV10": -23.5, "rev-vdW-DF2": -27.3, "RPBE": -30.9, "spread_in_decades": 7.4}}, "landing_from_above": {"height_A": 4.39, "nearest_neighbours_A": {"Se": [2.75]}, "guest_hirshfeld_moment_muB": 1.39, "guest_bader_charge_e": 0.25, "largest_move_of_a_sheet_atom_A": 0.04, "cell_moment_muB": {"r²SCAN+rVV10": 2.0, "HSE06+rVV10": 2.0, "rev-vdW-DF2": 2.0, "RPBE": 2.0}, "highest_filled_and_lowest_empty_level_from_the_upper_vacuum_eV": {"r²SCAN+rVV10": [-4.47, -3.87], "HSE06+rVV10": [-4.6, -3.73]}}, "top_of_the_path": {"height_A": 1.42, "nearest_neighbours_A": {"Se": [2.48], "Mo": [2.64]}, "guest_hirshfeld_moment_muB": 0.07, "guest_bader_charge_e": 0.69, "sheet_bonds_opened": ["Mo–Se from 2.53 to 5.04 Å", "Mo–Se from 2.53 to 3.56 Å"], "sheet_bonds_made": ["Mo–Se from 4.16 to 2.62 Å"], "largest_move_of_a_sheet_atom_A": 1.5, "cell_moment_muB": {"r²SCAN+rVV10": 0.0, "HSE06+rVV10": 0.0, "rev-vdW-DF2": 0.0, "RPBE": 0.0, "r²SCAN+rVV10 in VASP": 0.0}, "highest_filled_and_lowest_empty_level_from_the_upper_vacuum_eV": {"r²SCAN+rVV10": [-4.68, -4.48], "HSE06+rVV10": [-5.03, -4.36]}, "energy_of_bending_the_sheet_alone_eV": 7.09}, "path": {"about": "From above to below, in r²SCAN+rVV10, without the finer mesh. Energies count from the landing from above, and the images' include the smearing's entropy.", "steps": [{"minimum_eV": 0.0, "height_A": 4.39, "nearest_neighbours_A": {"Se": [2.75]}}, {"hop": "climbed", "top_eV": 5.52, "images_height_A": [4.39, 4.21, 3.57, 3.01, 2.36, 1.42, 0.77, 0.32, 0.01], "images_eV": [0.0, 0.07, 0.92, 2.18, 4.28, 5.52, 4.83, 4.49, 4.39], "images_cell_moment_muB": [2.0, 2.0, 2.0, 2.0, 0.0, 0.0, 0.0, 0.0, 0.0]}, {"minimum_eV": 4.39, "height_A": 0.01, "nearest_neighbours_A": {"Mo": [2.53, 2.85, 2.85], "Se": [2.56, 2.56]}}, {"hop": "a copy of another by symmetry", "top_eV": 5.52, "images_height_A": [-0.01, -0.32, -0.77, -1.42, -2.36, -3.01, -3.57, -4.21, -4.39], "images_eV": [4.39, 4.49, 4.83, 5.52, 4.28, 2.18, 0.92, 0.07, 0.0], "images_cell_moment_muB": [0.0, 0.0, 0.0, 0.0, 0.0, 2.0, 2.0, 2.0, 2.0]}, {"minimum_eV": 0.0, "height_A": -4.39, "nearest_neighbours_A": {"Se": [2.75]}}], "higher_paths_tops_eV": [5.88]}, "structures": {"about": "Cartesian positions in Å, from r²SCAN+rVV10, of the guest and of 24 of the sheet's atoms about its way.", "cell": [[14.866, 8.583, 0.0], [-14.866, 8.583, 0.0], [0.0, 0.0, 17.0]], "empty": ["Mo 3.30 1.91 0.00", "Mo 0.00 1.91 0.00", "Se 1.65 0.95 1.66", "Se 1.65 0.95 -1.66", "Se 0.00 3.81 1.66", "Se 0.00 3.81 -1.66", "Mo -3.30 -3.81 0.00", "Se -1.65 -4.77 1.66", "Se -1.65 -4.77 -1.66", "Mo 0.00 -3.81 0.00", "Se 1.65 -4.77 1.66", "Se 1.65 -4.77 -1.66", "Mo -1.65 -0.95 0.00", "Se 0.00 -1.91 1.66", "Se 0.00 -1.91 -1.66", "Mo 1.65 -0.95 0.00", "Se 3.30 -1.91 1.66", "Se 3.30 -1.91 -1.66", "Mo -4.96 -0.95 0.00", "Se -3.30 -1.91 1.66", "Se -3.30 -1.91 -1.66", "Mo -3.30 1.91 0.00", "Se -1.65 0.95 1.66", "Se -1.65 0.95 -1.66"], "landing_from_above": ["Pb -0.01 -1.90 4.37", "Mo 3.30 1.91 0.00", "Mo 0.00 1.90 0.00", "Se 1.65 0.95 1.66", "Se 1.66 0.96 -1.67", "Se 0.00 3.81 1.66", "Se 0.00 3.81 -1.65", "Mo -3.30 -3.81 0.00", "Se -1.65 -4.77 1.66", "Se -1.66 -4.78 -1.67", "Mo 0.00 -3.85 -0.02", "Se 1.65 -4.77 1.66", "Se 1.66 -4.78 -1.67", "Mo -1.68 -0.94 -0.02", "Se 0.00 -1.91 1.61", "Se 0.00 -1.91 -1.65", "Mo 1.68 -0.94 -0.02", "Se 3.30 -1.90 1.66", "Se 3.31 -1.91 -1.67", "Mo -4.96 -0.96 0.00", "Se -3.30 -1.90 1.66", "Se -3.31 -1.91 -1.67", "Mo -3.30 1.91 0.00", "Se -1.65 0.95 1.66", "Se -1.66 0.96 -1.67"], "top_of_the_path": ["Pb -1.07 -1.29 1.77", "Mo 3.30 1.87 0.05", "Mo 0.03 2.04 0.13", "Se 1.69 1.01 1.81", "Se 1.59 0.81 -1.44", "Se 0.01 4.01 1.67", "Se 0.00 3.80 -1.66", "Mo -3.40 -3.91 0.13", "Se -1.68 -4.83 1.81", "Se -1.56 -4.65 -1.44", "Mo 0.20 -3.98 0.34", "Se 1.95 -5.06 1.77", "Se 1.68 -4.75 -1.55", "Mo -2.93 -0.22 0.24", "Se 1.00 -2.48 2.44", "Se -0.02 -1.90 -0.94", "Mo 1.90 -1.05 0.34", "Se 3.71 -2.01 1.77", "Se 3.30 -1.94 -1.55", "Mo -5.30 -1.14 -0.06", "Se -3.84 -2.08 1.87", "Se -3.38 -1.96 -1.51", "Mo -3.32 2.30 -0.06", "Se -1.77 1.51 1.87", "Se -1.64 1.05 -1.51"]}, "run_times": ["relaxation with r²SCAN+rVV10 in our DFT code (3 atoms): 7 s on 8 vCPUs (AMD EPYC).", "starting structures, relaxed by the learned potential PET-MAD-S 1.6 (81 atoms): 41 s on 4 vCPUs (AMD EPYC).", "r²SCAN+rVV10 relaxations in our DFT code, with searches for lower electronic states, 8 runs (81 to 82 atoms): 140 to 756 s each on 16 vCPUs (AMD EPYC, Intel Xeon).", "a search for resting places and paths, by the learned potential PET-MAD-S 1.6 (82 atoms): 1,254 s on 8 vCPUs (AMD EPYC).", "r²SCAN+rVV10 climbing elastic band in our DFT code, with a search for lower electronic states at its top, 3 runs (82 atoms): 1,039 to 6,421 s each on 16 vCPUs (AMD EPYC, Intel Xeon).", "single points in our DFT code, with searches for lower electronic states, by r²SCAN+rVV10, rev-vdW-DF2, RPBE, 4 runs (1 to 82 atoms): 247 to 1,305 s each on 16 vCPUs (AMD EPYC, Intel Xeon).", "HSE06+rVV10 single point in our DFT code, started from r²SCAN+rVV10's, with searches for lower electronic states, 3 runs (81 to 82 atoms): 37 to 89 s each on one H100.", "single points in our DFT code, with searches for lower electronic states, by r²SCAN+rVV10 (81 atoms): 321 s on 16 vCPUs (AMD EPYC).", "HSE06+rVV10 single point in our DFT code, started from r²SCAN+rVV10's, with searches for lower electronic states (1 atoms): 20 s on one H200.", "r²SCAN+rVV10 relaxation of the solid metal in our DFT code (1 atoms): 16 s on 8 vCPUs (AMD EPYC)."]}